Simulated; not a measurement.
{"formula": "V2Mo3Ru", "space_group": "I4_1/amd", "property": "Bader charges", "method": {"name": "r²SCAN, with Bader's analysis of the density", "program": "our DFT code", "known_error": "In our tests on over 100 crystals, our DFT code's and VASP's mean charges of an element differed by 0.01 e in the median, and by about 0.3 e at most, in perchlorates, where our DFT code's match a calculation with all the electrons."}, "notes": ["Sites are numbered by element in the order of the structure's list, and are given only where an element's atoms differ by 0.05 e or more.", "A Bader charge is not an oxidation state: in a salt it's usually smaller, and in an alloy it also counts how the atoms share the space.", "Our own script averages the atoms' charges, and gives any maximum of the density on a bond between two like atoms of a non-metal or metalloid to those atoms.", "Electrons between the atoms, as in an electride, count as an atom's unless the density has a maximum there."], "values": {"mean_charges_e": {"V": 0.76, "Mo": -0.14, "Ru": -1.1}, "charges_of_unlike_sites_e": {"Mo1": -0.23, "Mo2": -0.1}, "mean_basin_volumes_Å3": {"V": 10.6, "Mo": 15.9, "Ru": 17.8}}, "structure": {"origin_choice": 2, "cell": {"a": 4.332, "c": 18.495}, "sites": [["V", "8e", 0, 0.25, 0.0414], ["Mo", "4a", 0, 0.75, 0.125], ["Mo", "8e", 0, 0.25, 0.2098], ["Ru", "4b", 0, 0.25, 0.375]], "relaxed_in": "r²SCAN", "starting_structure": "a calculated one from the Alexandria database"}, "ground_state": {"method": "r²SCAN", "program": "our DFT code", "energy_above_hull_meV_per_atom": 81, "magnetic_order": "none"}, "run_times": {"this_property": ["Our DFT code, r²SCAN single point with Bader charges (12 atoms, 512 k-points): 54 s on 4 vCPUs (Intel Xeon)."]}}